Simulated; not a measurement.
{"formula": "AgIn2AsSe2", "space_group": "I-4m2", "property": "surface energy and work function", "of": {"face": "(1 0 1)", "terminations": ["Se, with In at 0.34 Å beneath it as cut", "In, with As at 0.34 Å beneath it as cut"]}, "method": {"name": "r²SCAN+rVV10 on a slab", "program": "dft", "known_error": "In our r²SCAN tests, work functions were 0.2 eV too low on average and up to 0.7 (37 faces of 16 crystals), and five elements' mean surface energies within 21% of measurement; compounds' are untested."}, "notes": ["The surface stress is rough: in our test on one face of a metal, it went from 0.8 to 1.9 N/m with the mesh and the thickness.", "The cut breaks 2.5 Ag–Se (2.63 Å), 2.5 In–As (2.62 Å) and 2.5 In–Se (2.62 Å) bonds per nm², for the two new faces together.", "The slab's two sides differ, so its energy and stress are their means, and any pair of numbers is in the order of the terminations.", "The slab is bare and stoichiometric. A learned potential (PET-OMat) chose its cut and starting positions, from which r²SCAN+rVV10 relaxed it, with its middle held. A reconstruction may have been missed, and no other thickness was tried.", "The remaining notes are on the crystal's structure and ground state.", "r²SCAN+rVV10 puts Cu's and Ag's filled d levels too high, so such a compound's gap is typically 0.6 to 1.1 eV too narrow, and can close."], "structure": {"cell": {"a": 4.247, "c": 18.492}, "sites": [["Ag", "2a", 0, 0, 0], ["In", "4e", 0, 0, 0.3327], ["As", "2c", 0, 0.5, 0.25], ["Se", "4f", 0, 0.5, 0.5841]], "relaxed_in": "r²SCAN+rVV10", "starting_structure": "a calculated one, made by putting other elements into a structure from the Materials Project or the Crystallography Open Database and relaxing it with the learned potential PET-OMat", "slab": {"atoms": 24, "thickness_A": 16.6, "surface_cell": {"a": 4.25, "b": 9.72, "gamma": 102.6}}}, "values": {"mean_surface_energy_J_per_m2": 0.63, "work_function_eV": [4.92, 3.55], "mean_tensile_surface_stress_averaged_over_directions_N_per_m": 0.2, "outer_atoms_move_out_from_slab_middle_A": [{"Se": 0.26}, {"In": -0.53}]}, "ground_state": {"method": "r²SCAN+rVV10", "program": "dft", "energy_above_hull_meV_per_atom": 15, "magnetic_order": "none"}, "notes_on_the_results": {"notes": ["Another cut of this face gives 0.62 J/m², as the mean of its two sides."]}, "run_times": {"this_property": ["The learned potential PET-OMat, first guess at the structure, which DFT may not use (6 atoms): 9 s on 4 vCPUs (Intel Xeon).", "The learned potential PET-OMat, screening and relaxations of candidate slabs, 3 runs (at most 112 atoms): from 53 s (1 face) to 2.4 min (13 faces) on 16 vCPUs, summing to 4.5 min.", "r²SCAN+rVV10 relaxation in a fixed cell (24 atoms, 36 k-points, cell with vacuum, 4 steps): 22 s on 16 vCPUs (AMD EPYC).", "r²SCAN+rVV10 single point (24 atoms, 81 k-points, cell with vacuum): 2.4 min on 4 vCPUs (Intel Xeon Platinum 8488C).", "r²SCAN+rVV10 single point (12 atoms, 648 k-points): 30 s on 16 vCPUs (AMD EPYC).", "r²SCAN+rVV10 single point with band energies (24 atoms, 81 k-points, bands at 10 k-points, cell with vacuum): 44 s on 16 vCPUs (AMD EPYC).", "r²SCAN+rVV10 relaxation in a fixed cell, 3 runs (cell with vacuum, 6 steps): from 85 s (24 atoms, 36 k-points) to 3.1 min (48 atoms, 18 k-points) on 16 vCPUs (AMD EPYC), summing to 6.3 min.", "r²SCAN+rVV10 single point, 4 runs: from 50 s (12 atoms, 741 k-points) to 2.0 min (48 atoms, 39 k-points, cell with vacuum) on 16 vCPUs (AMD EPYC), summing to 5.9 min.", "r²SCAN+rVV10 single point (6 atoms, 1,248 k-points): 2.5 min on 4 vCPUs (AMD EPYC).", "Together these used 5.2 vCPU-hours.", "These runs were for 4 cuts of its faces together."]}}